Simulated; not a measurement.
{"subject": "A step of wet etching: the Ge–Ge bond of Ge(OGeH₃)₃–GeH₃, attacked in water by HF₂⁻, with 3 further water molecules", "context": "The cluster is a free molecule that stands for one site of germanium under its native oxide, with no lattice to hold it. The etchant is met in buffered and dilute HF. Clusters and etchants are crossed systematically, so this needn't be a workable etch, and one step's rate isn't a film's etch rate.", "cluster_smiles": "[GeH3][O][Ge:1]([O][GeH3])([O][GeH3])[GeH3:2]", "etchant_smiles": "[F-:3].F", "numbered_atoms": "1 is the centre, 2 leaves it, and 3 or an atom like it attacks. Protons on N, O, S and halogens are free to move, so the names are of the starting forms.", "total_charge": -1, "method": {"search": "A learned potential (OrbMol-v2), with a correction for the solvent that we fitted to DFT, searched at random for the complexes, intermediates and saddles, with protons passing directly or by way of the other molecules. It kept only paths on which the named etchant breaks the named bond, though a water may bind the centre too, and which leave the cluster's other bonds whole. So an attack by another of the molecules, on another bond or on a capping group may be faster. Most of that search ran on a quicker network that we taught to copy the potential, which then refined the lowest. All structures are closed shells, so no path by way of radicals, or of the solid's own electrons and holes, was searched.", "structures_and_vibrations": "B3LYP-D4 in PySCF, in a C-PCM continuum of water with SMD's radii (but at least 2 Å for metals), then converged the lowest candidates, followed each saddle downhill to both its ends by relaxations in short steps, and gave the vibrations, by differences of its forces. Its basis is def2-SVP on H to F, and def2-TZVP on heavier atoms without the main groups' f functions, with diffuse functions on N, chalcogens and halogens. Every structure, vibration and energy here is from DFT or beyond. ", "energies": "Final energies are single points by PySCF, in the def2-TZVPD basis with density fitting, in SMD's continuum of water at 25 °C, with SMD18's radii for Br and I and at least 2 Å for each metal. Elements past Kr have def2's scalar-relativistic core potentials, and there is no other relativity, no spin–orbit coupling and no counterpoise correction. The second continuum is C-PCM, with 1.2 times the van der Waals radii (1.32 Å for H, and at least 2.4 Å for metals) and no surface tensions. The values in a vacuum are on the same structures. There most ions with two or more negative charges don't bind their last electrons, which only the basis holds in.", "charges_and_bond_orders": "Charges, Wiberg's bond orders (both in intrinsic atomic orbitals) and frontier levels are ωB97M-V's in SMD. Atoms are numbered by their lines in that point's own structure, and angles are in degrees.", "free_energies": "A free energy adds to each method's energy the zero-point and thermal terms of a rigid rotor and harmonic oscillator, with Grimme's free-rotor entropy for soft modes, at 1 mol/L. Each state is the lowest arrangement that was found for it, with no symmetry number or entropy of conformers, so values are for one bond. Changes of conformer and of hydrogen bonds, the moves of protons away from an intermediate's centre or within the reactants' and products' complexes, and a metal's uptake of water are all taken to be fast.", "barriers_and_rates": "The barrier is the largest rise in free energy along the path, from the separate reactants, their complex, or any intermediate that is reached before that rise's top. B3LYP-D4, with estimated thermal terms, judges which minima off the path are so reached. But where such a minimum seemed deep enough to raise the barrier, and its way in lay within about 30 kJ/mol of that top, ωB97M-V at 25 °C settles it for all methods. Every method's barrier is along the path that is lowest by ωB97M-V, which needn't be its own lowest. Rates are Eyring's, with no tunnelling or recrossing. The continuum is that of pure water at 25 °C at every temperature, which is a rough stand-in for a hot or concentrated bath, and its own entropy is counted in the energy. Bringing molecules together costs a gas's entropy here, so a barrier from the separate reactants probably grows too fast with temperature, by roughly 15 kJ/mol in 100 K, and these rates give no reliable activation energy."}, "known_errors": "These calculations missed their check against measurements, in every method. On 31 measured rates of molecules in water, ωB97M-V's barriers are 13 kJ/mol (17%) off on average, which is over a hundredfold in rate. It orders 49 of 53 clearly different pairs of molecules' rates rightly, but its differences are about as far off as the measured ones are large. Against 19 etch rates of Si, Ge and their compounds, each taken as one site's barrier, it's 27 kJ/mol (30%) off, and orders only 16 of 21 clear pairs rightly, so it doesn't predict selectivities. Its 22 activation energies are 30 kJ/mol (51%) too low on average. No molecule tested an oxidation, fluoride's attack on Si, or any bond of Si or Ge but Si–O, and nothing tested HfO₂, ZrO₂, a low-k film or any III–V compound but AlN. For bonds of Ge, ωB97M-V rightly makes SiGe slower than Si in TMAH, but with a barrier 40 kJ/mol (46%) too high. That of Ge in H₂O₂ is 57 (83%) too high, which wrongly makes it slower than Si there, though it really etches far faster. In our own tests, three new searches in place of the one, with an earlier and less thorough way of following them up, moved 102 barriers by 4 kJ/mol (6%) on average, 13 of them by over 10, and by at most 26. Converging and vibrating the structures again in a triple-zeta basis on every atom moved 21 smaller cases' barriers by 1.2 kJ/mol (1.4%) on average, and by at most 4. The forces leave out the grid's response. Adding it, on a finer grid, moved 34 structures' free energies by 0.3 kJ/mol on average (0.4% of a typical barrier), and by at most 3.", "separate_reactants": {"about": "The zero of every level is the cluster alone at 1 mol/L, and the etchant together with its waters at 1 mol/L, each in the continuum. The etchant's waters are arranged as in a further search, for forms with fewer hydrogen bonds, whose softer vibrations lower the free energy. ", "cluster": {"centre": "Ge3", "centre's_charge": 1.32, "centre's_neighbours": [{"atoms": "Ge3–Ge4", "group": "GeH₃, which leaves", "length_ang": 2.429, "bond_order": 0.91, "charge": 0.29}, {"atoms": "Ge3–O2", "group": "O(Ge)", "length_ang": 1.794, "bond_order": 0.75, "charge": -0.95, "hydrogen_bonds_accepted": 0, "angle_from_the_leaving_atom": 113}, {"atoms": "Ge3–O5", "group": "O(Ge)", "length_ang": 1.794, "bond_order": 0.75, "charge": -0.95, "hydrogen_bonds_accepted": 0, "angle_from_the_leaving_atom": 113}, {"atoms": "Ge3–O7", "group": "O(Ge)", "length_ang": 1.794, "bond_order": 0.75, "charge": -0.95, "hydrogen_bonds_accepted": 0, "angle_from_the_leaving_atom": 113}], "highest_filled_eV": -9.832, "lowest_empty_eV": 0.887}, "etchant_with_its_waters": {"molecules": "HF₂⁻ + 3 H₂O", "highest_filled_eV": -11.33, "imaginary_modes_counted_as_real_per_cm": ["52i"]}}, "mechanism": "associative: the centre takes a new group, and the bond breaks afterwards", "lowest_path_found": [{"point": "the reactants' complex", "molecules": "Ge₅H₁₂O₃ + HF₂⁻ + 3 H₂O", "free_energy_at_25_C_kJ_per_mol": {"ωB97M-V": 26.9, "PBE0-D3(BJ)": 25.1, "r²SCAN-D4": 21.6, "LC-ωPBE-D3(BJ)": 29.5, "ωB97M-V in C-PCM": 37.0}, "energy_without_thermal_terms_by_ωB97M-V_kJ_per_mol": -48.4, "centre": "Ge3", "centre's_charge": 1.31, "centre's_neighbours": [{"atoms": "Ge3–Ge8", "group": "GeH₃, which leaves", "length_ang": 2.432, "bond_order": 0.91, "charge": 0.28}, {"atoms": "Ge3–O2", "group": "O(Ge)", "length_ang": 1.788, "bond_order": 0.77, "charge": -0.93, "hydrogen_bonds_accepted": 0, "angle_from_the_leaving_atom": 117}, {"atoms": "Ge3–O4", "group": "O(Ge)", "length_ang": 1.81, "bond_order": 0.71, "charge": -0.9, "hydrogen_bonds_accepted": 2, "angle_from_the_leaving_atom": 113}, {"atoms": "Ge3–O6", "group": "O(Ge)", "length_ang": 1.79, "bond_order": 0.77, "charge": -0.91, "hydrogen_bonds_accepted": 1, "angle_from_the_leaving_atom": 111}]}, {"point": "saddle 1", "what": "Between the two ends of its descents, Ge3–F9 forms.", "unstable_mode_per_cm": "48i", "that_mode_mostly_changes": ["Ge3–F9"], "free_energy_at_25_C_kJ_per_mol": {"ωB97M-V": 62.0, "PBE0-D3(BJ)": 66.9, "r²SCAN-D4": 60.0, "LC-ωPBE-D3(BJ)": 67.4, "ωB97M-V in C-PCM": 63.0}, "energy_without_thermal_terms_by_ωB97M-V_kJ_per_mol": -17.6, "centre": "Ge3", "centre's_charge": 1.3, "centre's_neighbours": [{"atoms": "Ge3–Ge8", "group": "GeH₃, which leaves", "length_ang": 2.422, "bond_order": 0.91, "charge": 0.32}, {"atoms": "Ge3–O2", "group": "O(Ge)", "length_ang": 1.793, "bond_order": 0.76, "charge": -0.91, "hydrogen_bonds_accepted": 1, "angle_from_the_leaving_atom": 119}, {"atoms": "Ge3–O4", "group": "O(Ge)", "length_ang": 1.791, "bond_order": 0.75, "charge": -0.9, "hydrogen_bonds_accepted": 1, "angle_from_the_leaving_atom": 120}, {"atoms": "Ge3–O6", "group": "O(Ge)", "length_ang": 1.852, "bond_order": 0.62, "charge": -0.88, "hydrogen_bonds_accepted": 1, "angle_from_the_leaving_atom": 107}, {"atoms": "Ge3–F9", "group": "F", "length_ang": 2.686, "bond_order": 0.1, "charge": -0.7, "hydrogen_bonds_accepted": 2, "angle_from_the_leaving_atom": 70}], "other_imaginary_modes_counted_as_real_per_cm": ["23i"]}, {"point": "intermediate 1", "what": "an adduct", "molecules": "Ge₅H₁₂O₃F⁻ + HF + 3 H₂O", "free_energy_at_25_C_kJ_per_mol": {"ωB97M-V": 40.0, "PBE0-D3(BJ)": 46.2, "r²SCAN-D4": 31.3, "LC-ωPBE-D3(BJ)": 47.2, "ωB97M-V in C-PCM": 30.9}, "energy_without_thermal_terms_by_ωB97M-V_kJ_per_mol": -39.5, "centre": "Ge3", "centre's_charge": 1.33, "centre's_neighbours": [{"atoms": "Ge3–Ge8", "group": "GeH₃, which leaves", "length_ang": 2.43, "bond_order": 0.9, "charge": 0.24}, {"atoms": "Ge3–O2", "group": "O(Ge)", "length_ang": 1.938, "bond_order": 0.5, "charge": -0.89, "hydrogen_bonds_accepted": 1, "angle_from_the_leaving_atom": 95}, {"atoms": "Ge3–O4", "group": "O(Ge)", "length_ang": 1.815, "bond_order": 0.7, "charge": -0.89, "hydrogen_bonds_accepted": 1, "angle_from_the_leaving_atom": 122}, {"atoms": "Ge3–O6", "group": "O(Ge)", "length_ang": 1.811, "bond_order": 0.72, "charge": -0.9, "hydrogen_bonds_accepted": 1, "angle_from_the_leaving_atom": 122}, {"atoms": "Ge3–F9", "group": "F", "length_ang": 1.991, "bond_order": 0.36, "charge": -0.64, "hydrogen_bonds_accepted": 1, "angle_from_the_leaving_atom": 92}]}, {"point": "held point 1", "what": "No clearly lower saddle was found for this part, in which Ge3–Ge8 breaks. So B3LYP-D4 held that bond at a series of lengths, and relaxed each structure from its neighbour, starting from an arrangement that the learned potential had searched for. This is that scan's highest point.", "scan's_lengths_ang": [2.44, 2.55, 2.69, 2.85, 3.01, 3.18, 3.35, 3.51, 3.68, 3.84, 4.0], "scan's_B3LYP-D4_energies_above_a_minimum_with_the_bond_whole_kJ_per_mol": [51.9, 60.3, 68.9, 82.5, 96.5, 109.6, 117.5, 121.4, 123.6, 125.2, 126.5], "free_energy_at_25_C_kJ_per_mol": {"ωB97M-V": 148.7, "PBE0-D3(BJ)": 153.0, "r²SCAN-D4": 145.7, "LC-ωPBE-D3(BJ)": 170.3, "ωB97M-V in C-PCM": 152.4}, "energy_without_thermal_terms_by_ωB97M-V_kJ_per_mol": 71.0, "centre": "Ge3", "centre's_charge": 1.79, "centre's_neighbours": [{"atoms": "Ge3–Ge8", "group": "GeH₃, which leaves", "length_ang": 3.997, "bond_order": 0.04, "charge": -0.41}, {"atoms": "Ge3–O2", "group": "O(Ge)", "length_ang": 1.739, "bond_order": 0.84, "charge": -0.92, "hydrogen_bonds_accepted": 0, "angle_from_the_leaving_atom": 85}, {"atoms": "Ge3–O4", "group": "O(Ge)", "length_ang": 1.753, "bond_order": 0.8, "charge": -0.9, "hydrogen_bonds_accepted": 1, "angle_from_the_leaving_atom": 73}, {"atoms": "Ge3–O6", "group": "O(Ge)", "length_ang": 1.763, "bond_order": 0.78, "charge": -0.89, "hydrogen_bonds_accepted": 2, "angle_from_the_leaving_atom": 74}, {"atoms": "Ge3–F9", "group": "F", "length_ang": 1.772, "bond_order": 0.6, "charge": -0.58, "hydrogen_bonds_accepted": 0, "angle_from_the_leaving_atom": 173}]}, {"point": "intermediate 2", "what": "an intermediate with the bond broken and a new group on the centre", "molecules": "Ge₄H₉O₃F + GeH₃⁻ + HF + 3 H₂O", "free_energy_at_25_C_kJ_per_mol": {"ωB97M-V": 136.2, "PBE0-D3(BJ)": 139.2, "r²SCAN-D4": 132.4, "LC-ωPBE-D3(BJ)": 154.6, "ωB97M-V in C-PCM": 136.1}, "energy_without_thermal_terms_by_ωB97M-V_kJ_per_mol": 68.2, "centre": "Ge3", "centre's_charge": 1.79, "centre's_neighbours": [{"atoms": "Ge3–Ge8", "group": "GeH₃, which leaves", "length_ang": 4.178, "bond_order": 0, "charge": -0.39}, {"atoms": "Ge3–O2", "group": "O(Ge)", "length_ang": 1.755, "bond_order": 0.78, "charge": -0.9, "hydrogen_bonds_accepted": 1, "angle_from_the_leaving_atom": 66}, {"atoms": "Ge3–O4", "group": "O(Ge)", "length_ang": 1.741, "bond_order": 0.84, "charge": -0.93, "hydrogen_bonds_accepted": 0, "angle_from_the_leaving_atom": 93}, {"atoms": "Ge3–O6", "group": "O(Ge)", "length_ang": 1.749, "bond_order": 0.81, "charge": -0.91, "hydrogen_bonds_accepted": 1, "angle_from_the_leaving_atom": 71}, {"atoms": "Ge3–F10", "group": "F", "length_ang": 1.771, "bond_order": 0.6, "charge": -0.58, "hydrogen_bonds_accepted": 0, "angle_from_the_leaving_atom": 164}]}, {"point": "saddle 2", "what": "Between the two ends of its descents, H26 moves from F10 to Ge8.", "unstable_mode_per_cm": "420i", "that_mode_mostly_changes": ["F10–H26", "Ge8–H26"], "free_energy_at_25_C_kJ_per_mol": {"ωB97M-V": 137.4, "PBE0-D3(BJ)": 138.6, "r²SCAN-D4": 127.2, "LC-ωPBE-D3(BJ)": 151.1, "ωB97M-V in C-PCM": 137.8}, "energy_without_thermal_terms_by_ωB97M-V_kJ_per_mol": 74.4, "centre": "Ge3", "centre's_charge": 1.8, "centre's_neighbours": [{"atoms": "Ge3–Ge8", "group": "GeH₃, which leaves", "length_ang": 4.538, "bond_order": 0, "charge": -0.15}, {"atoms": "Ge3–O2", "group": "O(Ge)", "length_ang": 1.748, "bond_order": 0.81, "charge": -0.91, "hydrogen_bonds_accepted": 1, "angle_from_the_leaving_atom": 67}, {"atoms": "Ge3–O4", "group": "O(Ge)", "length_ang": 1.739, "bond_order": 0.84, "charge": -0.93, "hydrogen_bonds_accepted": 0, "angle_from_the_leaving_atom": 59}, {"atoms": "Ge3–O6", "group": "O(Ge)", "length_ang": 1.75, "bond_order": 0.8, "charge": -0.91, "hydrogen_bonds_accepted": 1, "angle_from_the_leaving_atom": 96}, {"atoms": "Ge3–F9", "group": "F", "length_ang": 1.772, "bond_order": 0.6, "charge": -0.58, "hydrogen_bonds_accepted": 0, "angle_from_the_leaving_atom": 156}], "other_changing_bonds": [{"atoms": "Ge8–H26", "length_ang": 1.888, "bond_order": 0.52}, {"atoms": "F10–H26", "length_ang": 1.137, "bond_order": 0.4}]}, {"point": "the products' complex", "molecules": "Ge₄H₉O₃F₂⁻ + GeH₄ + 3 H₂O", "free_energy_at_25_C_kJ_per_mol": {"ωB97M-V": -1.7, "PBE0-D3(BJ)": 23.1, "r²SCAN-D4": -4.5, "LC-ωPBE-D3(BJ)": 12.4, "ωB97M-V in C-PCM": -8.2}, "energy_without_thermal_terms_by_ωB97M-V_kJ_per_mol": -76.3, "centre": "Ge3", "centre's_charge": 1.75, "centre's_neighbours": [{"atoms": "Ge3–Ge8", "group": "GeH₄, which leaves", "length_ang": 4.252, "bond_order": 0, "charge": 0.38}, {"atoms": "Ge3–O2", "group": "O(Ge)", "length_ang": 1.781, "bond_order": 0.76, "charge": -0.94, "hydrogen_bonds_accepted": 0}, {"atoms": "Ge3–O4", "group": "O(Ge)", "length_ang": 1.79, "bond_order": 0.72, "charge": -0.91, "hydrogen_bonds_accepted": 1}, {"atoms": "Ge3–O6", "group": "O(Ge)", "length_ang": 1.79, "bond_order": 0.73, "charge": -0.92, "hydrogen_bonds_accepted": 1}, {"atoms": "Ge3–F9", "group": "F", "length_ang": 1.894, "bond_order": 0.43, "charge": -0.62, "hydrogen_bonds_accepted": 0}, {"atoms": "Ge3–F10", "group": "F", "length_ang": 1.869, "bond_order": 0.46, "charge": -0.61, "hydrogen_bonds_accepted": 1}]}], "barrier": {"at_25_C_kJ_per_mol": {"ωB97M-V": 148.7, "PBE0-D3(BJ)": 153.0, "r²SCAN-D4": 145.7, "LC-ωPBE-D3(BJ)": 170.3, "ωB97M-V in C-PCM": 152.4}, "range_over_the_methods_kJ_per_mol": 24.6, "that_range_as_percent_of_ωB97M-V's_barrier": 17, "by_ωB97M-V_it_runs": "from the separate reactants to held point 1", "its_parts_by_ωB97M-V_kJ_per_mol": {"energy_in_a_vacuum": 33.8, "the_continuum": 37.1, "zero_point_energy": 8.7, "thermal_enthalpy": -6.6, "minus_T_times_entropy": 75.6}, "the_same_rise_by_the_structures'_B3LYP-D4_kJ_per_mol": 165.7}, "rates": [{"celsius": 25, "barrier_by_ωB97M-V_kJ_per_mol": 148.7, "log10_of_the_rate_per_second_with_1_mol_per_L_of_etchant": {"ωB97M-V": -13.3, "PBE0-D3(BJ)": -14.0, "r²SCAN-D4": -12.7, "LC-ωPBE-D3(BJ)": -17.0, "ωB97M-V in C-PCM": -13.9}, "log10_of_the_dilute_rate_constant_from_the_separate_reactants_by_ωB97M-V_L_per_mol_s": -13.3}, {"celsius": 80, "barrier_by_ωB97M-V_kJ_per_mol": 161.6, "log10_of_the_rate_per_second_with_1_mol_per_L_of_etchant": {"ωB97M-V": -11.0, "PBE0-D3(BJ)": -11.7, "r²SCAN-D4": -10.6, "LC-ωPBE-D3(BJ)": -14.2, "ωB97M-V in C-PCM": -11.6}}], "other_minima": [{"point": "intermediate 3", "what": "an adduct", "molecules": "Ge₅H₁₃O₃F + F⁻ + 3 H₂O", "free_energy_at_25_C_kJ_per_mol": {"ωB97M-V": 37.9, "PBE0-D3(BJ)": 44.3, "r²SCAN-D4": 31.1, "LC-ωPBE-D3(BJ)": 45.1, "ωB97M-V in C-PCM": 32.4}, "energy_without_thermal_terms_by_ωB97M-V_kJ_per_mol": -43.0, "centre": "Ge3", "centre's_charge": 1.33, "centre's_neighbours": [{"atoms": "Ge3–Ge8", "group": "GeH₃, which leaves", "length_ang": 2.433, "bond_order": 0.9, "charge": 0.27}, {"atoms": "Ge3–O2", "group": "O(Ge)", "length_ang": 1.793, "bond_order": 0.75, "charge": -0.93, "hydrogen_bonds_accepted": 0, "angle_from_the_leaving_atom": 122}, {"atoms": "Ge3–O4", "group": "O(Ge)", "length_ang": 1.805, "bond_order": 0.72, "charge": -0.91, "hydrogen_bonds_accepted": 1, "angle_from_the_leaving_atom": 125}, {"atoms": "Ge3–O6", "group": "OH(Ge)", "length_ang": 2.027, "bond_order": 0.4, "charge": -0.82, "hydrogen_bonds_accepted": 0, "angle_from_the_leaving_atom": 95}, {"atoms": "Ge3–F10", "group": "F", "length_ang": 1.959, "bond_order": 0.39, "charge": -0.63, "hydrogen_bonds_accepted": 1, "angle_from_the_leaving_atom": 89}]}], "net_reaction": {"about": "That bond's reaction with the neutral reagent, between separate molecules in the continuum with no explicit water, each at 1 mol/L but for water, which is pure. Against eight measured equilibria, ωB97M-V's net reactions are 28 kJ/mol (109%) too favourable for the four in which HF replaces a borate's OH, and 6 (47%) off on average for the rest. Against the NBS tables (Wagman et al., J. Phys. Chem. Ref. Data 11, Suppl. 2, 1982), ωB97M-V in SMD hydrates a lone HF 14 kJ/mol (43%) too weakly, and a water 4 kJ/mol (16%) too strongly, which by itself makes the side with HF too high.", "smiles": "F + [GeH3][O][Ge]([GeH3])([O][GeH3])[O][GeH3] >> [F][Ge]([O][GeH3])([O][GeH3])[O][GeH3] + [GeH4]", "free_energy_at_25_C_kJ_per_mol": {"ωB97M-V": -38.7, "PBE0-D3(BJ)": -27.2, "r²SCAN-D4": -41.0, "LC-ωPBE-D3(BJ)": -35.8, "ωB97M-V in C-PCM": -38.7}, "energy_without_thermal_terms_by_ωB97M-V_kJ_per_mol": -24.6}, "other_saddles_or_held_points": {"about": "These are the structures' own B3LYP-D4 energies, with no thermal terms, above the reactants' complex. None is on the paths above.", "list": [{"between": ["the reactants' complex", "intermediate 3"], "is_a_saddle": false, "energy_kJ_per_mol": 48.2, "changing_bonds_ang": ["Ge–F 3.37"]}, {"between": ["intermediate 3", "an adduct"], "is_a_saddle": true, "energy_kJ_per_mol": 56.2, "changing_bonds_ang": ["Ge–F 2.53"]}, {"between": ["an adduct", "an adduct"], "is_a_saddle": true, "energy_kJ_per_mol": 113.6, "changing_bonds_ang": ["O–H 1.37", "O–H 1.10", "F–H 1.03", "O–H 1.36", "O–H 1.32", "O–H 1.13"]}, {"between": ["an intermediate with the bond broken and a new group on the centre", "an adduct"], "is_a_saddle": true, "energy_kJ_per_mol": 145.7, "changing_bonds_ang": ["Ge–Ge 3.66"]}, {"between": ["an intermediate with the bond broken and a new group on the centre", "an adduct"], "is_a_saddle": true, "energy_kJ_per_mol": 158.8, "changing_bonds_ang": ["Ge–Ge 3.56", "O–H 1.40", "F–H 1.02"]}, {"between": ["the products' complex", "an intermediate with the bond broken and a new group on the centre"], "is_a_saddle": true, "energy_kJ_per_mol": 161.6, "changing_bonds_ang": ["O–H 1.34", "Ge–H 1.96", "O–H 1.11", "O–H 1.15"]}, {"between": ["the reactants' complex", "intermediate 2"], "is_a_saddle": true, "energy_kJ_per_mol": 170.9, "changing_bonds_ang": ["Ge–Ge 3.86"]}]}, "starts_in_the_search": 7597, "doubts": ["Some of these results are doubtful; see the notes after them."], "series": ["Ge–GeH₃, with GeH₃ or OGeH₃ on the centre, in which what changes is the number of OGeH₃ groups on the centre", "Ge(OGeH₃)₃–GeH₃ with each etchant"], "structures_ang": {"the separate cluster": ["Ge -2.378 0.585 1.246", "O -1.010 -0.612 1.182", "Ge 0.105 -0.882 -0.197", "Ge 0.377 -3.234 -0.734", "O -0.560 0.072 -1.564", "Ge 0.073 1.659 -2.187", "O 1.650 -0.089 0.253", "Ge 1.926 1.007 1.677", "H -1.834 1.977 0.885", "H -3.463 0.126 0.258", "H -2.857 0.512 2.704", "H -0.980 -3.777 -1.207", "H 1.428 -3.355 -1.848", "H 0.842 -3.966 0.534", "H 0.149 2.653 -1.018", "H 1.456 1.411 -2.813", "H -0.968 2.078 -3.236", "H 0.876 2.129 1.649", "H 1.820 0.163 2.959", "H 3.349 1.541 1.456"], "the reactants' complex": ["Ge -2.224 1.874 2.852", "O -2.008 0.593 1.580", "Ge -0.498 -0.035 0.857", "O -0.229 1.013 -0.594", "Ge -1.309 2.399 -1.109", "O -0.947 -1.642 0.211", "Ge -2.372 -2.066 -0.847", "Ge 1.455 -0.186 2.298", "F 4.005 -0.333 -1.235", "F 2.619 -1.983 -2.027", "O 1.237 -3.323 -0.114", "O 2.448 1.879 -0.687", "O 0.451 -0.547 -2.844", "H -3.375 2.753 2.343", "H -0.905 2.653 2.978", "H -2.586 1.141 4.154", "H -2.697 1.828 -1.428", "H -0.598 2.949 -2.353", "H -1.349 3.411 0.044", "H -3.504 -2.510 0.093", "H -2.756 -0.822 -1.660", "H -1.863 -3.216 -1.726", "H 1.769 1.226 2.810", "H 2.621 -0.754 1.482", "H 1.088 -1.119 3.462", "H 3.365 -1.118 -1.606", "H 0.452 -2.746 0.019", "H 1.761 -2.858 -0.802", "H 1.523 1.553 -0.665", "H 2.990 1.086 -0.875", "H 0.213 -0.014 -2.056", "H 1.222 -1.082 -2.556"], "saddle 1": ["Ge -0.798 -0.876 -3.142", "O -1.202 -0.381 -1.435", "Ge -0.131 0.547 -0.336", "O 0.826 -0.595 0.658", "Ge 0.769 -2.413 0.710", "O 1.211 1.046 -1.510", "Ge 2.890 0.316 -1.520", "Ge -0.984 2.583 0.661", "F -1.998 -0.023 1.509", "F 0.803 2.926 -2.993", "O 1.488 0.364 3.175", "O -2.972 -1.950 0.095", "O -1.189 0.053 3.918", "H -0.787 0.386 -4.019", "H -1.954 -1.819 -3.507", "H 0.558 -1.596 -3.151", "H 0.353 -2.930 -0.673", "H -0.230 -2.808 1.808", "H 2.208 -2.809 1.070", "H 2.756 -1.204 -1.669", "H 3.584 0.717 -0.210", "H 3.543 0.968 -2.747", "H -0.705 2.571 2.167", "H -2.482 2.693 0.355", "H -0.233 3.759 0.003", "H 0.972 2.144 -2.377", "H 1.357 0.065 2.248", "H 0.579 0.299 3.547", "H -2.444 -1.654 -0.672", "H -2.680 -1.265 0.758", "H -1.534 0.033 2.970", "H -1.573 0.851 4.310"], "intermediate 1": ["Ge -2.460 -1.033 -1.520", "O -0.654 -1.103 -1.371", "Ge 0.414 0.310 -0.584", "O -1.099 0.979 0.162", "Ge -1.519 2.747 0.189", "O 1.284 -0.941 0.395", "Ge 3.042 -0.856 0.846", "Ge 1.287 1.116 -2.703", "F 1.421 1.686 0.444", "F 0.479 -3.023 -2.196", "O 0.756 1.393 3.097", "O -1.527 -0.253 2.575", "O -0.298 -2.642 1.745", "H -2.797 -2.212 -2.456", "H -2.861 0.307 -2.158", "H -3.101 -1.234 -0.138", "H -3.047 2.772 0.016", "H -0.799 3.426 -0.987", "H -1.094 3.330 1.544", "H 3.791 -0.136 -0.287", "H 3.458 -2.333 0.955", "H 3.191 -0.133 2.192", "H 0.093 1.506 -3.595", "H 2.220 2.327 -2.531", "H 2.056 -0.036 -3.378", "H -0.026 -2.174 -1.828", "H -0.021 0.799 3.028", "H 1.026 1.528 2.163", "H -1.171 -1.151 2.391", "H -1.478 0.189 1.693", "H 0.303 -2.068 1.199", "H -0.866 -3.089 1.099"], "held point 1": ["Ge 1.522 -3.003 -1.588", "O 0.023 -1.982 -1.842", "Ge -0.662 -0.523 -1.187", "O -1.672 -0.701 0.235", "Ge -1.932 -2.160 1.336", "O 0.399 0.881 -1.074", "Ge 2.084 1.120 -1.808", "Ge 1.796 -1.205 1.891", "F -1.832 -0.057 -2.433", "F -3.250 3.182 0.007", "O -2.229 1.632 1.508", "O -1.039 3.313 -1.706", "O 0.411 2.139 1.437", "H 2.723 -2.071 -1.406", "H 1.263 -3.909 -0.379", "H 1.575 -3.786 -2.909", "H -3.448 -2.391 1.248", "H -1.114 -3.326 0.775", "H -1.484 -1.698 2.725", "H 2.117 2.628 -2.072", "H 2.133 0.270 -3.082", "H 3.074 0.665 -0.732", "H 1.792 -2.179 3.173", "H 1.693 0.126 2.809", "H 3.403 -1.132 1.825", "H -2.813 2.498 0.673", "H -2.143 0.765 1.037", "H -1.278 1.911 1.613", "H -1.837 3.303 -1.143", "H -0.573 2.484 -1.478", "H 0.436 1.725 0.546", "H 0.863 1.481 2.002"], "intermediate 2": ["Ge 0.817 1.628 2.612", "O 0.095 1.279 0.953", "Ge 0.856 1.122 -0.621", "O 2.580 0.885 -0.643", "Ge 3.781 -0.178 0.243", "O -0.090 0.090 -1.671", "Ge 0.359 -1.465 -2.546", "Ge 0.139 -2.516 1.305", "F -3.495 2.521 -0.797", "F 0.665 2.724 -1.352", "O -2.604 1.139 0.922", "O -2.917 -1.461 0.336", "O -2.223 1.370 -2.988", "H 1.036 0.262 3.271", "H 2.119 2.403 2.376", "H -0.275 2.461 3.290", "H 5.095 0.588 0.026", "H 3.774 -1.545 -0.451", "H 3.366 -0.241 1.716", "H -0.445 -2.572 -1.857", "H 1.875 -1.644 -2.427", "H -0.105 -1.200 -3.985", "H 1.161 -1.563 0.525", "H 0.986 -2.511 2.666", "H 0.806 -3.866 0.750", "H -2.714 1.808 -2.265", "H -2.773 0.178 0.711", "H -1.616 1.223 0.941", "H -3.616 -1.902 0.843", "H -2.066 -1.853 0.685", "H -3.097 1.908 -0.035", "H -1.474 0.931 -2.532"], "saddle 2": ["Ge -2.369 -2.273 0.040", "O -1.068 -1.281 -0.800", "Ge 0.671 -1.453 -0.834", "O 1.316 -1.909 0.715", "Ge 2.897 -1.509 1.553", "O 1.429 -0.016 -1.484", "Ge 1.598 0.570 -3.223", "Ge -0.831 0.455 2.999", "F 1.023 -2.776 -1.960", "F -2.878 2.037 1.431", "O -1.993 0.873 -2.358", "O 1.205 2.124 0.263", "O -1.312 2.938 -0.615", "H -3.095 -3.009 -1.095", "H -1.659 -3.223 1.011", "H -3.246 -1.229 0.736", "H 3.948 -2.457 0.956", "H 2.592 -1.807 3.024", "H 3.214 -0.034 1.282", "H 3.079 0.359 -3.565", "H 1.200 2.047 -3.153", "H 0.657 -0.283 -4.081", "H 0.691 0.708 2.641", "H -0.736 0.680 4.560", "H -0.828 -1.119 2.967", "H -2.125 1.426 2.026", "H -1.743 1.632 -1.782", "H -1.688 0.090 -1.855", "H 1.345 1.362 -0.344", "H 1.018 1.707 1.123", "H -0.409 2.692 -0.303", "H -1.902 2.675 0.125"], "the products' complex": ["Ge -2.578 -0.101 2.570", "O -1.998 -0.472 0.888", "Ge -0.753 0.433 -0.007", "O 0.988 0.084 0.221", "Ge 2.016 0.710 1.590", "O -1.213 1.679 -1.206", "Ge -1.653 3.403 -0.807", "Ge 0.691 -3.279 1.483", "F -0.685 1.741 1.362", "F -0.831 -0.855 -1.359", "O 0.637 1.621 -3.323", "O 2.423 -0.207 -2.101", "O 0.855 -2.495 -2.664", "H -3.534 -1.272 2.858", "H -1.386 -0.103 3.539", "H -3.327 1.241 2.566", "H 1.354 0.351 2.926", "H 2.214 2.223 1.412", "H 3.334 -0.056 1.386", "H -0.407 4.138 -0.290", "H -2.806 3.403 0.207", "H -2.100 3.952 -2.173", "H 2.047 -2.878 0.881", "H -0.371 -3.349 0.375", "H 0.270 -2.253 2.546", "H 0.186 -1.949 -2.194", "H -0.046 1.654 -2.618", "H 1.954 -0.092 -1.239", "H 1.309 1.001 -2.963", "H 2.055 -1.052 -2.434", "H 0.531 -2.556 -3.575", "H 0.823 -4.666 2.144"], "intermediate 3": ["Ge 2.406 -2.753 -0.584", "O 1.534 -1.267 -1.139", "Ge 0.098 -0.525 -0.363", "O 0.464 0.150 1.271", "Ge 1.872 1.228 1.674", "O 0.702 1.214 -1.212", "Ge 1.967 1.397 -2.521", "Ge -2.089 -0.512 -1.430", "F -0.714 3.072 -0.735", "F -0.354 -2.229 0.492", "O -2.494 -2.256 2.102", "O -1.861 0.449 2.643", "O -2.759 2.427 0.830", "H 1.595 -3.998 -0.979", "H 3.736 -2.688 -1.355", "H 2.633 -2.671 0.935", "H 3.085 0.782 0.847", "H 2.082 0.982 3.178", "H 1.482 2.687 1.394", "H 1.848 2.872 -2.939", "H 3.332 1.083 -1.900", "H 1.596 0.443 -3.663", "H -2.112 -1.728 -2.376", "H -2.300 0.777 -2.238", "H -3.189 -0.672 -0.371", "H -0.973 0.378 2.214", "H -3.267 -2.320 1.521", "H 0.067 2.072 -1.012", "H -1.720 -2.295 1.491", "H -2.231 -0.452 2.519", "H -2.465 1.718 1.443", "H -1.973 2.635 0.264"]}, "notes_on_the_results": {"doubts": ["The highest point of the climb is held point 1, and no saddle, so the barrier is only a rough one."]}, "run_times": ["search by a learned potential (OrbMol-v2) plus a model of solvation (32 atoms): 632 s on 32 vCPUs (Intel Xeon).", "convergence of saddles, with the descents to their ends, by B3LYP-D4 in C-PCM water, in PySCF, 15 runs (32 atoms): 290 to 5,281 s each on 16 vCPUs (AMD EPYC, Intel Xeon).", "relaxation of the lowest candidates by B3LYP-D4 in C-PCM water, in PySCF, 5 runs (32 atoms): 1,063 to 1,506 s each on 16 vCPUs (AMD EPYC, Intel Xeon).", "vibrations by B3LYP-D4 in C-PCM water, in PySCF, 9 runs (32 atoms): 1,708 to 2,954 s each on 32 vCPUs (AMD EPYC, Intel Xeon).", "def2-TZVPD single points in PySCF, in four functionals in SMD water, and in ωB97M-V also in C-PCM and a vacuum, 10 runs (32 atoms): 1,404 to 2,322 s each on 8 vCPUs (AMD EPYC, Intel Xeon).", "search by a learned potential (OrbMol-v2) plus a model of solvation, 5 runs (12 to 32 atoms): 138 to 1,401 s each on 16 vCPUs (AMD EPYC).", "relaxed scan of a bond by B3LYP-D4 in C-PCM water, in PySCF (32 atoms): 7,063 s on 16 vCPUs (Intel Xeon).", "relaxation of the lowest candidates by B3LYP-D4 in C-PCM water, in PySCF, 2 runs (17 to 20 atoms): 281 to 415 s each on 8 vCPUs (AMD EPYC, Intel Xeon).", "vibrations by B3LYP-D4 in C-PCM water, in PySCF, 2 runs (17 to 20 atoms): 476 to 810 s each on 16 vCPUs (Intel Xeon).", "relaxation of the lowest candidates by B3LYP-D4 in C-PCM water, in PySCF, 6 runs (2 to 12 atoms): 12 to 130 s each on 4 vCPUs (AMD EPYC, Intel Xeon).", "vibrations by B3LYP-D4 in C-PCM water, in PySCF, 5 runs (2 to 12 atoms): 7 to 189 s each on 4 vCPUs (AMD EPYC, Intel Xeon).", "def2-TZVPD single points in PySCF, in four functionals in SMD water, and in ωB97M-V also in C-PCM and a vacuum, 6 runs (2 to 20 atoms): 11 to 673 s each on 4 vCPUs (AMD EPYC, Intel Xeon).", "search by a learned potential (OrbMol-v2) plus a model of solvation, 2 runs (2 to 5 atoms): 11 to 15 s each on 4 vCPUs (AMD EPYC)."]}